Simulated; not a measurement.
{"formula": "Na6PbI8", "space_group": "Fm-3m", "property": "orbital make-up of the electronic states", "method": {"name": "r²SCAN+rVV10, with Löwdin's projections of the states", "program": "our DFT code", "known_error": "In our tests on 61 crystals, our DFT code and VASP agreed within 0.05 eV on a centre and 1 point on a share nine times in ten, but another choice of orbitals often changes a share by 10 to 60% of itself, and typically moves a centre by 0.1 eV, or by 0.3 for an early metal's d and 0.7 for a metal's p."}, "notes": ["Our DFT code projects the states on free atoms' orbitals, made orthogonal by Löwdin's method, and our own script averages over energy, so counts and shares are approximate.", "A shell's centre is the mean energy of the middle 80% of its filled states, over all its element's atoms, and its marks are the means around their 10% and 90% points. Its count includes its share of the bonds, so a formally empty shell has one too.", "Energies are from the valence-band top, and states are counted down to −17 eV. A shell may have gaps between its marks, so its centre is a mean and needn't be a level. Weight in a distant band can pull a mark far out, and the centre too.", "The shares of the highest filled and the lowest empty state are means over any states that are degenerate with them. Those within 0.3 eV can differ, since a flatter band nearby can outweigh that state.", "The rest of the states lies in shells that aren't named, such as most elements' outer s, or in no orbital, as between the atoms. Most metals' empty p shells aren't projected on, so their neighbours' counts and shares take in part of that weight.", "These states are calculated without spin–orbit coupling, which would split I 5p and Pb 6p.", "The remaining notes are on the crystal's structure and ground state.", "Without spin–orbit coupling, the gap in r²SCAN+rVV10 of a halide of Tl or Pb is typically about 10% too narrow.", "With spin–orbit coupling a gap in r²SCAN+rVV10 is usually too narrow, so it needn't be nearer the real one than the gap without."], "structure": {"cell": {"a": 12.799}, "sites": [["Na", "24d", 0, 0.25, 0.25], ["Pb", "4a", 0, 0, 0], ["I", "8c", 0.25, 0.25, 0.25], ["I", "24e", 0.2524, 0, 0]], "relaxed_in": "r²SCAN+rVV10", "starting_structure": "a calculated one from the Alexandria database"}, "values": {"filled_shells": {"Pb 6s": {"electrons_per_atom": 2.0, "centre_eV": -6.66, "lower_mark_eV": -8.2, "upper_mark_eV": -1.1}, "Pb 6p": {"electrons_per_atom": 1.6, "centre_eV": null, "lower_mark_eV": null, "upper_mark_eV": -1.4}, "I 5p": {"electrons_per_atom": 5.6, "centre_eV": -1.38, "lower_mark_eV": -2.4, "upper_mark_eV": -0.6}}, "shares_within_0.3_eV_of_the_valence_band_top_percent": {"I 5p": 85, "Pb 6s": 14, "the rest": 1}, "shares_within_0.3_eV_of_the_conduction_band_bottom_percent": {"Pb 6p": 66, "I 5p": 20, "the rest": 14}, "shares_of_the_highest_filled_state_percent": {"I 5p": 85, "Pb 6s": 14, "the rest": 1}, "shares_of_the_lowest_empty_state_percent": {"Pb 6p": 67, "I 5p": 18, "the rest": 15}}, "ground_state": {"method": "r²SCAN+rVV10", "program": "our DFT code", "energy_above_hull_meV_per_atom": 1, "magnetic_order": "none"}, "notes_on_the_results": {"notes": ["Part of Pb 6p lies far down, among the s bands, which pull its lower mark down to −10.4 eV, and can pull its centre too, which comes out at −2.92 eV, so neither is given as a value."]}, "run_times": {"this_property": ["Our DFT code, r²SCAN+rVV10 single point with density of states (15 atoms, 4×4×4 k-mesh, 8×8×8 k-mesh for the density of states): 33 s on 16 vCPUs (Intel Xeon)."]}}